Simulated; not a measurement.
{"material": "rutile TiO₂ with 1 Hf for Ti in 8 formula units, as a (110) film clamped to the lattice of IrO₂", "wanted": "its permittivity, soft modes and gap, as a capacitor's dielectric", "series": ["rutile TiO₂ with 1 M for Ti in 8 formula units, as a (110) film clamped to the lattice of IrO₂: M changes", "rutile TiO₂ with 1 Hf for Ti in 8 formula units, as a (110) film clamped to the lattice of an electrode: the electrode changes", "rutile TiO₂ with 1 Hf for Ti in 8 formula units, as a (hkl) film clamped to the lattice of IrO₂: the film's plane changes"], "method": "Plane-wave PAW DFT in VASP 6.6.1 (a patched build, r10), at 0 K and without spin, in a neutral periodic cell, Ti₇HfO₁₆. It has a cutoff of 600 eV, mostly the GW potentials, a correction for Pulay stress, and 16 k-points, moved a quarter of a step off Γ. The learned potential PET-MAD searched for distortions from 33 shaken starts, and PBEsol relaxed its lowest minimum. Each functional relaxed the atoms and the lattice itself, and went on downhill wherever a vibration at Γ was unstable, alone or with a strain, whose stiffness was taken from the learned potential. So only distortions with this cell's period were tried. The film is a bulk cell with no surfaces, which can stretch and shear out of its plane. Its strain is counted from the stress-free cell's lattice in the same functional, with the shear that its dopants' order gives it, and is positive in tension. The electrode gives only its lattice, which is relaxed in that functional without spin. The misfit is between the two crystals' lattices, each averaged to its ideal phase's symmetry. Force constants are by central differences: along all 69 directions in PBEsol, and along the soft and polar ones (17 in r²SCAN+rVV10 and 13 in the LDA) in the others, with PBEsol's between the rest. Optical permittivities and Born charges are by perturbation theory, which VASP doesn't have for meta-GGAs. So each permittivity that is labelled r²SCAN+rVV10 has that functional's structure and forces, but PBEsol's optical part and Born charges on that structure. For fields of 1 MV/cm, the atoms are relaxed at fixed strain under the field's forces on their zero-field Born charges, with the symmetry that the field leaves. Gaps are on a finer mesh through Γ. A hybrid's is for the r²SCAN+rVV10 structure, as PBEsol's gap there plus the hybrid's change from it on a coarse mesh. The dielectric-dependent hybrid is PBE0 with its share of exact exchange set to 1 over PBEsol's mean optical permittivity there.", "definitions": "Permittivities are relative and at fixed strain, for one domain with classical ions at 0 K, and have no part from moving walls, hopping defects or carriers. a, b and c are the conventional axes of the ideal rutile structure, as this cell deforms them. Where it shears them, values along a, b and c are along the three perpendicular directions that lie nearest to them. A mean is a third of the trace. A numerical range is for every force constant being 0.1 eV/Å² stiffer or softer, and a permittivity is given as over a value where a direction that carries a dipole is too flat to resolve. The permittivity between two fields is the change in electric displacement over the change in field, each applied to the relaxed cell. An axis's soft mode is the lowest transverse vibration that gives at least a tenth of the ions' permittivity along it, or else the one that gives most. Where several give about a tenth, a slight change in the forces can change which that is. Even with no strain, a film's plane can split equal vibrations, and so their share. A negative frequency is an imaginary one. A polar distortion is one that allows a polarisation which the ions on their ideal sites wouldn't, and may be only a dopant's off-centring. Shifts are from the nearest ideal sites, less the anions' mean shift. Their polarisation has no part from the electrons, and includes that of the atoms that move around a dopant or vacancy, which isn't ferroelectricity. Space groups hold within 0.012 Å, and coordinations are Hoppe's effective ones. A cell's framework is the bonds of the cations on Ti's sites, up to 1.3 times each one's mean length. The cell counts as its phase while it keeps most of the ideal framework's bonds, gains few others, and keeps roughly its shape, so it may be tilted, distorted, or rebuilt around a dopant.", "known_errors": ["Against measurements, where the first method is judged by marks that were set beforehand. In these checks alone, a cell with any polar distortion counts as having a 1/ε of 0, since none of the measured crystals is ferroelectric.", "1/ε of rutile, anatase, SnO₂ and GeO₂ at room temperature, in r²SCAN+rVV10, PBEsol and the LDA: 7 values are off by a mean 27%, 31% and 21%, or with signs −23%, −31% and −19% (mark 20%). That misses.", "1/ε of rutile, titanates and BaZrO₃ under 50 K, in r²SCAN+rVV10, PBEsol and the LDA: 6 values are off by a mean 32%, 49% and 31%, or with signs −27%, −49% and −2.7% (mark 20%). That misses.", "1/ε between undoped oxides or their axes, in r²SCAN+rVV10, PBEsol and the LDA: 20 changes are off by 23%, 24% and 26% of their mean size (mark 50%); the sign is right in 20, 20 and 20 of 20 (mark 80%). That passes. Scored again afterwards, with each polar cell's own permittivity: 20 changes are off by 24%, 26% and 26% of their mean size; the sign is right in 20, 19 and 20 of 20.", "1/ε with doping or alloying, in rutile, perovskites and MgO, where Al in rutile has only a sign, in r²SCAN+rVV10, PBEsol and the LDA: 7 changes are off by 132%, 122% and 136% of their mean size (mark 50%); the sign is right in 8, 5 and 7 of 10 (mark 80%). That misses. Scored again afterwards, with each polar cell's own permittivity: 7 changes are off by 62%, 72% and 63% of their mean size; the sign is right in 8, 6 and 7 of 10.", "Anatase's soft mode under strain, with no measurement on strained rutile, in r²SCAN+rVV10, PBEsol and the LDA: 3 changes are off by 113%, 121% and 62% of their mean size (mark 50%); the sign is right in 3, 3 and 3 of 3 (mark 100%). That misses.", "SrTiO₃'s permittivity between ±1 MV/cm at room temperature, from a fit that is probably extrapolated, and which of two directions in rutile a field lowers more, in r²SCAN+rVV10, PBEsol and the LDA: 1 value is off by 39%, 54% and 17%, or with signs 39%, 54% and 17% (mark 30%); the sign is right in 1, 1 and 1 of 1 (mark 100%). That misses.", "Undoped oxides' soft modes at room temperature, in r²SCAN+rVV10, PBEsol and the LDA: 11 values are off by a mean 17%, 27% and 15%, or with signs −14%, −27% and −9% (mark 15%). That misses.", "Lattice constants from rutile to RuO₂, IrO₂ and SnO₂, in r²SCAN+rVV10, PBEsol and the LDA: 6 changes are off by 10%, 17% and 16% of their mean size (mark 20%); the sign is right in 6, 6 and 6 of 6 (mark 100%). That passes.", "Undoped oxides' lattice constants at room temperature, in r²SCAN+rVV10, PBEsol and the LDA: 12 values are off by a mean 0.2%, 0.3% and 1.2%, or with signs −0.2%, −0.3% and −1.2% (mark 0.5%). That passes.", "Undoped oxides' optical permittivity, which for the first method is PBEsol's on its structure, in r²SCAN+rVV10, PBEsol and the LDA: 7 values are off by a mean 15%, 16% and 15%, or with signs 15%, 16% and 15% (mark 10%). That misses.", "Undoped oxides' gaps, mostly optical ones, in HSE06, the dielectric-dependent hybrid, r²SCAN+rVV10, PBEsol and the LDA: 18 values are off by a mean 8%, 6%, 29%, 42% and 40%, or with signs −2.6%, 3.0%, −29%, −42% and −40% (mark 10%); 11 changes are off by 38%, 20%, 38%, 48% and 43% of their mean size (mark 50%); the sign is right in 10, 11, 10, 9 and 10 of 11 (mark 80%). That passes.", "Undoped rutile TiO₂ is much too soft here. Its permittivity in r²SCAN+rVV10 is about 270 along a and 440 along c, against a measured 90 and 167 at room temperature, and 115 and 251 at 4 K (Samara and Peercy). So it probably turns polar too readily with strain or dopants. In PBEsol even the stress-free crystal distorts, by its vibration at (½, ½, ¼), which the real one doesn't.", "A ferroelectric cell's permittivity is that of one frozen domain. So a dopant or strain that makes it more polar can lower it here, and yet raise it at room temperature, by bringing the Curie point nearer. No such permittivity has a check against measurements.", "A finer k-mesh moved a soft mode's force constant by up to 0.1 eV/Å² in rutile, anatase and SrTiO₃, which is about 3% of a permittivity of 100, and 30% of one of 1,000. Equivalent axes can differ by as much. Four cases were repeated whole on finer meshes, which moved their gaps by under 1%.", "In the first 63 repeats in Quantum ESPRESSO, with other potentials, PBEsol's 1/ε differed by a median 3%. Soft crystals differed more: KTaO₃'s permittivity was about 330 here and 2,500 there, and BaO's 109 and 75.", "A doped cell is one arrangement, and not an average over them. So the arrangement, and the cell's shape, can decide the sign of a change, and of a trend with the share.", "The learned potential slightly favours polar forms. Of the first 135 cells that were searched again from another seed, two ended lower, by 1 and 4 meV per formula unit. "], "doubts": ["Some of these results are doubtful; see the notes after them."], "static_permittivity_normal_to_the_film": {"LDA": 203}, "principal_static_permittivities": {"LDA": [119, 203, 351]}, "normal to the film": {"static_permittivity's_numerical_range": {"LDA": [188, 226]}, "permittivity_between_fields_of_±1_MV_per_cm": {"LDA": 192}, "polarisation_gained_in_each_field_uC_per_cm2": {"LDA": [16.89, 16.89]}, "energy_stored_in_each_field_J_per_cm3": {"LDA": [8.2, 8.2]}}, "its_share_of_the_ions'_permittivity": {"LDA": [0.39, 0.39, 0.17]}, "gap_eV": {"LDA": 2.11, "HSE06": 3.67, "dielectric-dependent hybrid": 3.34}, "dielectric-dependent_hybrid's_share_of_exact_exchange": 0.136, "space_group": {"r²SCAN+rVV10": "Imm2, with a polar distortion", "PBEsol": "Imm2, with a polar distortion", "LDA": "Cm, with a polar distortion"}, "a_b_c_A": {"LDA": [4.469, 4.469, 3.14]}, "angles_deg": {"LDA": [90.0, 90.0, 89.6]}, "volume_per_formula_unit_A3": {"LDA": 31.35}, "polarisation_of_the_ions'_shifts_by_formal_charges_uC_per_cm2": {"LDA": 25.9}, "saddles_that_it_left": {"LDA": ["Imm2, with a vibration of 17i per cm, for a gain of 0.01 meV per formula unit"]}, "as_a_film": {"electrode's_a_c_A": {"LDA": [4.44, 3.14]}, "strain_of_a_c_that_sets_the_plane_percent": {"LDA": [-3.2, 6.23]}, "energy_over_the_stress-free_cell_meV_per_formula_unit": {"LDA": 132.4}}, "changes": {"from": "rutile TiO₂ with 1 Hf for Ti in 8 formula units, as a (110) film at 0% biaxial strain", "1000 over the static permittivity normal to the film": {"LDA": -2.3, "methods_agree_on_the_sign": "no"}, "the permittivity between fields of ±1 MV/cm normal to the film": {"LDA": 68.0, "methods_agree_on_the_sign": "yes"}, "the gap, in eV": {"LDA": 0.17, "HSE06": 0.13, "dielectric-dependent hybrid": 0.11, "methods_agree_on_the_sign": "yes"}}, "notes_on_the_results": {"doubts": ["The functionals end in different space groups, which adds to their differences.", "The dopants have one of several orientations to the film, the same at every strain. In the stress-free cell, PBEsol's permittivity is 243 normal to this plane, and 169 to 243 over the planes that are equivalent without dopants or distortions.", "In r²SCAN+rVV10, PBEsol and the LDA the cell is polar, so its permittivity may be a frozen ferroelectric's, and far from that at room temperature."]}, "run_times": ["a search with the learned potential PET-MAD, 3 runs (12 to 24 atoms): 35 to 114 s each on 16 vCPUs (AMD EPYC).", "PBEsol relaxation in VASP, 5 runs (12 to 24 atoms): 155 to 495 s each on 16 vCPUs (AMD EPYC, Intel Xeon).", "PBEsol forces on displaced atoms in VASP, 9 runs (24 atoms): 677 to 1,309 s each on 16 vCPUs (AMD EPYC, Intel Xeon).", "r²SCAN+rVV10 relaxation in VASP, 3 runs (12 to 24 atoms): 990 to 1,236 s each on 16 vCPUs (AMD EPYC).", "PBEsol permittivity and Born charges by perturbation theory in VASP, 3 runs (24 atoms): 894 to 1,273 s each on 16 vCPUs (AMD EPYC, Intel Xeon).", "r²SCAN+rVV10 forces on displaced atoms in VASP, 11 runs (24 atoms): 422 to 1,100 s each on 16 vCPUs (AMD EPYC, Intel Xeon).", "r²SCAN+rVV10 relaxation under constant forces in VASP, 3 runs (24 atoms): 1,080 to 1,311 s each on 16 vCPUs (AMD EPYC, Intel Xeon).", "r²SCAN+rVV10 levels on a fine mesh in VASP (24 atoms): 380 s on 16 vCPUs (Intel Xeon).", "PBEsol relaxation under constant forces in VASP (24 atoms): 399 s on 16 vCPUs (Intel Xeon).", "PBEsol levels on a fine mesh in VASP, 3 runs (24 atoms): 166 to 311 s each on 16 vCPUs (AMD EPYC, Intel Xeon).", "LDA relaxation in VASP, 4 runs (12 to 24 atoms): 232 to 499 s each on 16 vCPUs (AMD EPYC, Intel Xeon).", "LDA forces on displaced atoms in VASP, 8 runs (24 atoms): 189 to 810 s each on 16 vCPUs (AMD EPYC, Intel Xeon).", "LDA permittivity and Born charges by perturbation theory in VASP (24 atoms): 1,407 s on 16 vCPUs (AMD EPYC).", "LDA relaxation under constant forces in VASP (24 atoms): 526 s on 16 vCPUs (AMD EPYC).", "LDA levels on a fine mesh in VASP (24 atoms): 358 s on 16 vCPUs (AMD EPYC).", "HSE06 single point in VASP, 2 runs (24 atoms): 901 to 912 s each on 32 vCPUs (AMD EPYC).", "dielectric-dependent hybrid single point in VASP (24 atoms): 1,046 s on 32 vCPUs (AMD EPYC).", "r²SCAN+rVV10 permittivity and Born charges in finite fields in VASP (24 atoms): 975 s on 32 vCPUs (AMD EPYC)."]}